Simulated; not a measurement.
{"formula": "C16H12MnN8", "space_group": "C2/c", "property": "orbital make-up of the electronic states", "method": {"name": "r²SCAN+rVV10, with Löwdin's projections of the states", "program": "our DFT code", "known_error": "In our tests on 61 crystals, our DFT code and VASP agreed within 0.05 eV on a centre and 1 point on a share nine times in ten, but another choice of orbitals often changes a share by 10 to 60% of itself, and typically moves a centre by 0.1 eV, or by 0.3 for an early metal's d and 0.7 for a metal's p."}, "notes": ["Our DFT code projects the states on free atoms' orbitals, made orthogonal by Löwdin's method, and our own script averages over energy, so counts and shares are approximate.", "A shell's centre is the mean energy of the middle 80% of its filled states, over all its element's atoms, and its marks are the means around their 10% and 90% points. Its count includes its share of the bonds, so a formally empty shell has one too.", "What a shell has below the lowest energy that is counted, as in the 2s bands of N, O and F, is left out, so its count can be short.", "Energies are from the valence-band top, and states are counted down to −12 eV. A shell may have gaps between its marks, so its centre is a mean and needn't be a level. Weight in a distant band can pull a mark far out, and the centre too.", "The shares of the highest filled and the lowest empty state are means over any states that are degenerate with them. Those within 0.3 eV can differ, since a flatter band nearby can outweigh that state.", "The rest of the states lies in shells that aren't named, such as most elements' outer s, or in no orbital, as between the atoms. Most metals' empty p shells aren't projected on, so their neighbours' counts and shares take in part of that weight.", "The remaining notes are on the crystal's structure and ground state.", "Without a U, the gap in r²SCAN+rVV10 of a compound with moments on an open d shell can be several times too narrow.", "r²SCAN+rVV10 can choose the wrong magnetic order, or give one to a crystal that really has none."], "caution": "The crystal's structure or ground state is in some doubt; see the notes after the results.", "structure": {"cell": {"a": 16.595, "b": 9.605, "c": 11.825, "beta": 119.59}, "sites": [["Mn", "4c", 0.25, 0.25, 0], ["C", "8f", 0.044, 0.1622, 0.9503], ["C", "8f", 0.0516, 0.1529, 0.2707], ["C", "8f", 0.104, 0.282, 0.3395], ["C", "8f", 0.0847, 0.3592, 0.4232], ["C", "8f", 0.1098, 0.1744, 0.6998], ["C", "8f", 0.1346, 0.4792, 0.4799], ["C", "8f", 0.1752, 0.3303, 0.3195], ["C", "8f", 0.2206, 0.4527, 0.378], ["N", "8f", 0.0407, 0.1229, 0.5971], ["N", "8f", 0.123, 0.1905, 1.0033], ["N", "8f", 0.178, 0.2119, 0.791], ["N", "8f", 0.2006, 0.4721, 0.9564], ["H", "8f", 0.0612, 0.1354, 0.187], ["H", "8f", 0.0301, 0.328, 0.4429], ["H", "8f", 0.0842, 0.0634, 0.3351], ["H", "8f", 0.1209, 0.5412, 0.5452], ["H", "8f", 0.194, 0.2749, 0.256], ["H", "8f", 0.2742, 0.5053, 0.8606]], "relaxed_in": "r²SCAN+rVV10", "starting_structure": "a measured one from the Crystallography Open Database"}, "values": {"filled_shells": {"Mn 3d": {"electrons_per_atom": 5.2, "centre_eV": -1.9, "lower_mark_eV": -5.2, "upper_mark_eV": -0.1}, "C 2p": {"electrons_per_atom": 2.5, "centre_eV": -5.74, "lower_mark_eV": -9.0, "upper_mark_eV": -2.6}, "N 2p": {"electrons_per_atom": 3.4, "centre_eV": -4.72, "lower_mark_eV": -7.3, "upper_mark_eV": -2.0}, "H 1s": {"electrons_per_atom": 0.6, "centre_eV": -6.48, "lower_mark_eV": -9.7, "upper_mark_eV": -3.7}}, "shares_within_0.3_eV_of_the_valence_band_top_percent": {"Mn 3d": 62, "N 2p": 20, "C 2p": 5, "H 1s": 1, "the rest": 11}, "shares_within_0.3_eV_of_the_conduction_band_bottom_percent": {"C 2p": 65, "N 2p": 21, "Mn 3d": 5, "H 1s": 3, "the rest": 6}, "shares_of_the_highest_filled_state_percent": {"Mn 3d": 59, "N 2p": 23, "C 2p": 5, "H 1s": 2, "the rest": 11}, "shares_of_the_lowest_empty_state_percent": {"C 2p": 59, "N 2p": 20, "Mn 3d": 12, "H 1s": 4, "the rest": 6}}, "ground_state": {"method": "r²SCAN+rVV10", "program": "our DFT code", "energy_above_hull_meV_per_atom": 234, "magnetic_order": "antiferromagnetic"}, "notes_on_the_results": {"notes": ["The remaining notes are on the crystal's structure and ground state.", "The crystal's relaxation moved far from the starting structure.", "Its volume ends 8% smaller and its cell's c ends 10% shorter than in the measured structure from which it began. The calculation leaves out thermal and zero-point expansion."]}, "run_times": {"this_property": ["Our DFT code, r²SCAN+rVV10 single point with density of states (74 atoms, 4×4×4 k-mesh, 8×8×8 k-mesh for the density of states, spin-polarised): 16 min on 16 vCPUs (AMD EPYC)."]}}